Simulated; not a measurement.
{"series": "Crystals in Pm-3m with 1 Lu and 1 X in the primitive cell: Hall coefficients", "what_changes": "the element X, and at times its site or the structure's type", "about": "These values are gathered from the members' own records, and the series may have further members that aren't given here. A pair of members is compared in the methods that have both. The methods disagree on it if two put it in opposite orders, each by more than any stated margin, and it's otherwise too close to tell if one is within that margin. Signs are counted likewise. A percentage is null where the mean size is within the margin. Agreement between methods doesn't show that they're right.", "quantities": [{"quantity": "the mean weak-field Hall coefficient at 295 K, for equal mean free paths, in 1e-10 m³/C", "methods_and_checks": ["Plane-wave PAW DFT, on perfect crystals at zero pressure, some of which may really be disordered, or stable only at another pressure or temperature. The main method is r²SCAN. Every method takes the main one's 0 K lattice. The transport is semiclassical, and the scattering isn't calculated: all states are assumed to have equal paths. The mean is a third of the Hall tensor's trace, and is negative for electrons. Our Hall coefficients missed their lab check, which was fixed beforehand for equal paths. In 15 nonmagnetic compounds at room temperature, two of them silicides and none an aluminide, the main method's differed from the measured ones by a median 59%, with one sign wrong, and 5 of 14 elements' signs were wrong too. For equal times the compounds' differed by 57%, with no sign wrong. With the phonons' own scattering they differed by 39%, with no sign wrong, in the 14 that gave a value. Most of the measurements are of films or were read off figures, and three doubtful ones were left out. Other studies of three of our worst misses, which we looked for only afterwards, differ from those used by up to tenfold and lie nearer to ours, so these figures may overstate our errors up to twofold."], "members": [{"member": "LuMg (Pm-3m)", "note": "The mean Hall coefficient's sign depends on the scattering: r²SCAN's for equal paths is the opposite of that for equal times and the phonons' own scattering in r²SCAN, PBEsol and RPBE, and so may be wrong. In r²SCAN its bands' parts of the mean Hall coefficient for equal paths nearly cancel, so unequal scattering could change even its sign.", "r²SCAN": 0.431, "PBEsol": 0.908, "LAK": 0.008, "HSE06": -0.117, "r²SCAN with spin–orbit coupling": 0.088}, {"member": "LuZn (Pm-3m)", "note": "The mean Hall coefficient's sign depends on the scattering: r²SCAN's for equal paths is the opposite of that for the phonons' own scattering in r²SCAN, PBEsol and RPBE, and so may be wrong.", "r²SCAN": 1.17, "PBEsol": 0.816, "LAK": 1.24, "HSE06": 1.14, "r²SCAN with spin–orbit coupling": 1.09}, {"member": "LuRu (Pm-3m)", "note": "In HSE06 the program warned of a possible lower state, with a gap or unpaired spins, though true metals can get that warning too. None was searched for.", "r²SCAN": 1.08, "PBEsol": 1.15, "LAK": 0.985, "HSE06": 0.758, "r²SCAN with spin–orbit coupling": 1.06}, {"member": "LuRh (Pm-3m)", "note": "In r²SCAN its bands' parts of the mean Hall coefficient for equal paths nearly cancel, so unequal scattering could change even its sign. In PBEsol the Hall tensor's terms change sharply with energy, which our row of energies may not resolve, so at 295 K it may be 10% off or more.", "r²SCAN": 0.005, "PBEsol": -0.467, "LAK": 0.593, "HSE06": 0.521, "r²SCAN with spin–orbit coupling": 0.339}, {"member": "LuPd (Pm-3m)", "r²SCAN": -0.739, "PBEsol": -0.791, "LAK": -0.679, "HSE06": -0.74, "r²SCAN with spin–orbit coupling": -0.654}, {"member": "LuCd (Pm-3m)", "note": "The mean Hall coefficient's sign depends on the scattering: r²SCAN's for equal paths is the opposite of that for the phonons' own scattering in r²SCAN, PBEsol and RPBE, and so may be wrong.", "r²SCAN": 1.21, "PBEsol": 0.813, "LAK": 1.19, "HSE06": 1.24, "r²SCAN with spin–orbit coupling": 1.09}, {"member": "LuIr (Pm-3m)", "note": "In r²SCAN its bands' parts of the mean Hall coefficient for equal paths nearly cancel, so unequal scattering could change even its sign.", "r²SCAN": 0.361, "PBEsol": -0.244, "LAK": 0.784, "HSE06": 2.39, "r²SCAN with spin–orbit coupling": 3.13}, {"member": "LuAu (Pm-3m)", "note": "In HSE06 the program warned of a possible lower state, with a gap or unpaired spins, though true metals can get that warning too. None was searched for.", "r²SCAN": 0.714, "PBEsol": 0.682, "LAK": 0.725, "HSE06": 0.71, "r²SCAN with spin–orbit coupling": 0.642}, {"member": "LuHg (Pm-3m)", "r²SCAN": 1.01, "PBEsol": 1.07, "LAK": 0.982, "HSE06": 1.01, "r²SCAN with spin–orbit coupling": 0.671}], "agreement": {"margin": 0.05, "all methods": {"on_each_member's_sign": {"agree": 6, "disagree": 3}, "on_each_pair's_order": {"agree": 18, "disagree": 15, "too_close_to_tell": 3}}, "PBEsol against r²SCAN": {"on_each_member's_sign": {"agree": 7, "disagree": 1, "too_close_to_tell": 1}, "on_each_pair's_order": {"agree": 28, "disagree": 7, "too_close_to_tell": 1}, "mean_difference": -0.145, "mean_absolute_difference_as_percent_of_the_mean_size": 37.5, "mean_absolute_difference_in_changes_between_members_as_percent_of_their_mean_size": 54.0}, "LAK against r²SCAN": {"on_each_member's_sign": {"agree": 7, "disagree": 0, "too_close_to_tell": 2}, "on_each_pair's_order": {"agree": 31, "disagree": 3, "too_close_to_tell": 2}, "mean_difference": 0.0651, "mean_absolute_difference_as_percent_of_the_mean_size": 25.6, "mean_absolute_difference_in_changes_between_members_as_percent_of_their_mean_size": 44.1}, "HSE06 against r²SCAN": {"on_each_member's_sign": {"agree": 7, "disagree": 1, "too_close_to_tell": 1}, "on_each_pair's_order": {"agree": 26, "disagree": 8, "too_close_to_tell": 2}, "mean_difference": 0.186, "mean_absolute_difference_as_percent_of_the_mean_size": 51.8, "mean_absolute_difference_in_changes_between_members_as_percent_of_their_mean_size": 97.3}, "r²SCAN with spin–orbit coupling against r²SCAN": {"on_each_member's_sign": {"agree": 8, "disagree": 0, "too_close_to_tell": 1}, "on_each_pair's_order": {"agree": 25, "disagree": 7, "too_close_to_tell": 4}, "mean_difference": 0.246, "mean_absolute_difference_as_percent_of_the_mean_size": 61.9, "mean_absolute_difference_in_changes_between_members_as_percent_of_their_mean_size": 112.2}}}, {"quantity": "the mean weak-field Hall coefficient at 295 K, for equal relaxation times, in 1e-10 m³/C", "methods_and_checks": ["Plane-wave PAW DFT, on perfect crystals at zero pressure, some of which may really be disordered, or stable only at another pressure or temperature. The main method is r²SCAN. Every method takes the main one's 0 K lattice. The transport is semiclassical, and the scattering isn't calculated: all states are assumed to have equal times. The mean is a third of the Hall tensor's trace, and is negative for electrons. Our Hall coefficients missed their lab check, which was fixed beforehand for equal paths. In 15 nonmagnetic compounds at room temperature, two of them silicides and none an aluminide, the main method's differed from the measured ones by a median 59%, with one sign wrong, and 5 of 14 elements' signs were wrong too. For equal times the compounds' differed by 57%, with no sign wrong. With the phonons' own scattering they differed by 39%, with no sign wrong, in the 14 that gave a value. Most of the measurements are of films or were read off figures, and three doubtful ones were left out. Other studies of three of our worst misses, which we looked for only afterwards, differ from those used by up to tenfold and lie nearer to ours, so these figures may overstate our errors up to twofold."], "members": [{"member": "LuMg (Pm-3m)", "note": "The mean Hall coefficient's sign depends on the scattering: r²SCAN's for equal paths is the opposite of that for equal times and the phonons' own scattering in r²SCAN, PBEsol and RPBE, and so may be wrong. In r²SCAN its bands' parts of the mean Hall coefficient for equal paths nearly cancel, so unequal scattering could change even its sign.", "r²SCAN": -0.754, "PBEsol": -0.88, "LAK": -0.676, "HSE06": -0.721, "r²SCAN with spin–orbit coupling": -0.544}, {"member": "LuZn (Pm-3m)", "note": "The mean Hall coefficient's sign depends on the scattering: r²SCAN's for equal paths is the opposite of that for the phonons' own scattering in r²SCAN, PBEsol and RPBE, and so may be wrong.", "r²SCAN": 0.989, "PBEsol": 0.655, "LAK": 0.821, "HSE06": 0.756, "r²SCAN with spin–orbit coupling": 1.06}, {"member": "LuRu (Pm-3m)", "note": "In HSE06 the program warned of a possible lower state, with a gap or unpaired spins, though true metals can get that warning too. None was searched for.", "r²SCAN": 0.462, "PBEsol": 0.444, "LAK": 0.576, "HSE06": 0.592, "r²SCAN with spin–orbit coupling": 0.493}, {"member": "LuRh (Pm-3m)", "note": "In r²SCAN its bands' parts of the mean Hall coefficient for equal paths nearly cancel, so unequal scattering could change even its sign. In PBEsol the Hall tensor's terms change sharply with energy, which our row of energies may not resolve, so at 295 K it may be 10% off or more.", "r²SCAN": 2.21, "PBEsol": 1.6, "LAK": 3.25, "HSE06": 2.96, "r²SCAN with spin–orbit coupling": 0.545}, {"member": "LuPd (Pm-3m)", "r²SCAN": -0.693, "PBEsol": -0.787, "LAK": -0.623, "HSE06": -0.702, "r²SCAN with spin–orbit coupling": -0.666}, {"member": "LuCd (Pm-3m)", "note": "The mean Hall coefficient's sign depends on the scattering: r²SCAN's for equal paths is the opposite of that for the phonons' own scattering in r²SCAN, PBEsol and RPBE, and so may be wrong.", "r²SCAN": 0.836, "PBEsol": 0.684, "LAK": 0.869, "HSE06": 0.652, "r²SCAN with spin–orbit coupling": 0.934}, {"member": "LuIr (Pm-3m)", "note": "In r²SCAN its bands' parts of the mean Hall coefficient for equal paths nearly cancel, so unequal scattering could change even its sign.", "r²SCAN": 6.85, "PBEsol": 4.92, "LAK": 8.57, "HSE06": 8.51, "r²SCAN with spin–orbit coupling": 0.929}, {"member": "LuAu (Pm-3m)", "note": "In HSE06 the program warned of a possible lower state, with a gap or unpaired spins, though true metals can get that warning too. None was searched for.", "r²SCAN": 0.797, "PBEsol": 1.0, "LAK": 0.746, "HSE06": 0.736, "r²SCAN with spin–orbit coupling": 0.727}, {"member": "LuHg (Pm-3m)", "r²SCAN": 0.323, "PBEsol": 0.381, "LAK": 0.288, "HSE06": 0.533, "r²SCAN with spin–orbit coupling": -0.544}], "agreement": {"margin": 0.05, "all methods": {"on_each_member's_sign": {"agree": 8, "disagree": 1}, "on_each_pair's_order": {"agree": 26, "disagree": 7, "too_close_to_tell": 3}}, "PBEsol against r²SCAN": {"on_each_member's_sign": {"agree": 9, "disagree": 0}, "on_each_pair's_order": {"agree": 33, "disagree": 1, "too_close_to_tell": 2}, "mean_difference": -0.334, "mean_absolute_difference_as_percent_of_the_mean_size": 25.3, "mean_absolute_difference_in_changes_between_members_as_percent_of_their_mean_size": 27.5}, "LAK against r²SCAN": {"on_each_member's_sign": {"agree": 9, "disagree": 0}, "on_each_pair's_order": {"agree": 34, "disagree": 0, "too_close_to_tell": 2}, "mean_difference": 0.311, "mean_absolute_difference_as_percent_of_the_mean_size": 23.8, "mean_absolute_difference_in_changes_between_members_as_percent_of_their_mean_size": 27.4}, "HSE06 against r²SCAN": {"on_each_member's_sign": {"agree": 9, "disagree": 0}, "on_each_pair's_order": {"agree": 33, "disagree": 0, "too_close_to_tell": 3}, "mean_difference": 0.255, "mean_absolute_difference_as_percent_of_the_mean_size": 23.5, "mean_absolute_difference_in_changes_between_members_as_percent_of_their_mean_size": 27.1}, "r²SCAN with spin–orbit coupling against r²SCAN": {"on_each_member's_sign": {"agree": 8, "disagree": 1}, "on_each_pair's_order": {"agree": 28, "disagree": 5, "too_close_to_tell": 3}, "mean_difference": -0.898, "mean_absolute_difference_as_percent_of_the_mean_size": 64.4, "mean_absolute_difference_in_changes_between_members_as_percent_of_their_mean_size": 77.9}}}, {"quantity": "the mean weak-field Hall coefficient at 295 K, for the phonons' own scattering, in 1e-10 m³/C", "methods_and_checks": ["Plane-wave PAW DFT, on perfect crystals at zero pressure, some of which may really be disordered, or stable only at another pressure or temperature. The main method is r²SCAN. The linearised Boltzmann equation was solved at 295 K, at each functional's own 0 K lattice and without spin–orbit coupling, with harmonic phonons and their couplings from density-functional perturbation theory. It leaves out thermal expansion, anharmonicity, defects and all other scattering. The mean is a third of the Hall tensor's trace, and is negative for electrons. Our Hall coefficients missed their lab check, which was fixed beforehand for equal paths. In 15 nonmagnetic compounds at room temperature, two of them silicides and none an aluminide, the main method's differed from the measured ones by a median 59%, with one sign wrong, and 5 of 14 elements' signs were wrong too. For equal times the compounds' differed by 57%, with no sign wrong. With the phonons' own scattering they differed by 39%, with no sign wrong, in the 14 that gave a value. Most of the measurements are of films or were read off figures, and three doubtful ones were left out. Other studies of three of our worst misses, which we looked for only afterwards, differ from those used by up to tenfold and lie nearer to ours, so these figures may overstate our errors up to twofold."], "members": [{"member": "LuMg (Pm-3m)", "r²SCAN": -1.4, "PBEsol": -1.46, "RPBE": -1.61}, {"member": "LuZn (Pm-3m)", "note": "In r²SCAN and PBEsol the program puts the Hall tensor's numerical error at over 5%.", "r²SCAN": -0.093, "PBEsol": -0.164, "RPBE": -0.895}, {"member": "LuRu (Pm-3m)", "note": "In HSE06 the program warned of a possible lower state, with a gap or unpaired spins, though true metals can get that warning too. None was searched for.", "r²SCAN": 0.972, "PBEsol": 1.15, "RPBE": 1.12}, {"member": "LuRh (Pm-3m)", "note": "In r²SCAN, PBEsol and RPBE the resistivity hadn't converged with the scattering's mesh.", "r²SCAN": 1.05, "PBEsol": 1.07, "RPBE": 0.402}, {"member": "LuPd (Pm-3m)", "note": "In PBEsol the program warned that its phonons hadn't converged with their meshes.", "r²SCAN": -0.662, "PBEsol": -0.814, "RPBE": -0.795}, {"member": "LuCd (Pm-3m)", "note": "In PBEsol the program puts the Hall tensor's numerical error at over 5%.", "r²SCAN": -0.354, "PBEsol": -0.147, "RPBE": -1.07}, {"member": "LuIr (Pm-3m)", "note": "In r²SCAN, PBEsol and RPBE the resistivity hadn't converged with the scattering's mesh.", "r²SCAN": 6.45, "PBEsol": 6.08, "RPBE": 4.65}, {"member": "LuAu (Pm-3m)", "note": "In HSE06 the program warned of a possible lower state, with a gap or unpaired spins, though true metals can get that warning too. None was searched for.", "r²SCAN": 0.876, "PBEsol": 0.868, "RPBE": 1.06}, {"member": "LuHg (Pm-3m)", "r²SCAN": 0.488, "PBEsol": 0.928, "RPBE": 1.06}], "agreement": {"margin": 0.05, "all methods": {"on_each_member's_sign": {"agree": 9, "disagree": 0}, "on_each_pair's_order": {"agree": 29, "disagree": 6, "too_close_to_tell": 1}}, "PBEsol against r²SCAN": {"on_each_member's_sign": {"agree": 9, "disagree": 0}, "on_each_pair's_order": {"agree": 33, "disagree": 2, "too_close_to_tell": 1}, "mean_difference": 0.0204, "mean_absolute_difference_as_percent_of_the_mean_size": 12.2, "mean_absolute_difference_in_changes_between_members_as_percent_of_their_mean_size": 12.2}, "RPBE against r²SCAN": {"on_each_member's_sign": {"agree": 9, "disagree": 0}, "on_each_pair's_order": {"agree": 30, "disagree": 5, "too_close_to_tell": 1}, "mean_difference": -0.378, "mean_absolute_difference_as_percent_of_the_mean_size": 42.2, "mean_absolute_difference_in_changes_between_members_as_percent_of_their_mean_size": 36.6}}}, {"quantity": "the transverse magnetoresistance at 295 K, in 10 T and for a path of 10 nm, in %", "methods_and_checks": ["Plane-wave PAW DFT, on perfect crystals at zero pressure, some of which may really be disordered, or stable only at another pressure or temperature. The main method is r²SCAN. Every method takes the main one's 0 K lattice. The transport is semiclassical, and the scattering isn't calculated: all states are assumed to have equal paths. It's a mean over three axes at right angles, and has no lab check."], "members": [{"member": "LuMg (Pm-3m)", "r²SCAN": 0.88, "PBEsol": 0.75, "LAK": 1.1, "HSE06": 1.1, "r²SCAN with spin–orbit coupling": 0.84}, {"member": "LuZn (Pm-3m)", "r²SCAN": 1.4, "PBEsol": 1.6, "LAK": 1.3, "HSE06": 1.3, "r²SCAN with spin–orbit coupling": 1.1}, {"member": "LuRu (Pm-3m)", "note": "In HSE06 the program warned of a possible lower state, with a gap or unpaired spins, though true metals can get that warning too. None was searched for.", "r²SCAN": 0.81, "PBEsol": 0.62, "LAK": 1.0, "HSE06": 1.0, "r²SCAN with spin–orbit coupling": 0.67}, {"member": "LuRh (Pm-3m)", "r²SCAN": 3.7, "PBEsol": 3.7, "LAK": 3.5, "HSE06": 3.4, "r²SCAN with spin–orbit coupling": 3.1}, {"member": "LuPd (Pm-3m)", "r²SCAN": 0.54, "PBEsol": 0.53, "LAK": 0.51, "HSE06": 0.52, "r²SCAN with spin–orbit coupling": 0.36}, {"member": "LuCd (Pm-3m)", "r²SCAN": 1.4, "PBEsol": 1.6, "LAK": 1.2, "HSE06": 1.3, "r²SCAN with spin–orbit coupling": 1.0}, {"member": "LuIr (Pm-3m)", "r²SCAN": 5.6, "PBEsol": 5.8, "LAK": 5.7, "HSE06": 4.8, "r²SCAN with spin–orbit coupling": 4.8}, {"member": "LuAu (Pm-3m)", "note": "In HSE06 the program warned of a possible lower state, with a gap or unpaired spins, though true metals can get that warning too. None was searched for.", "r²SCAN": 0.84, "PBEsol": 0.85, "LAK": 0.88, "HSE06": 0.88, "r²SCAN with spin–orbit coupling": 0.62}, {"member": "LuHg (Pm-3m)", "r²SCAN": 1.1, "PBEsol": 1.1, "LAK": 1.1, "HSE06": 1.1, "r²SCAN with spin–orbit coupling": 0.65}], "agreement": {"margin": 0.01, "all methods": {"on_each_member's_sign": {"agree": 9, "disagree": 0}, "on_each_pair's_order": {"agree": 31, "disagree": 4, "too_close_to_tell": 1}}, "PBEsol against r²SCAN": {"on_each_member's_sign": {"agree": 9, "disagree": 0}, "on_each_pair's_order": {"agree": 34, "disagree": 1, "too_close_to_tell": 1}, "mean_difference": 0.0311, "mean_absolute_difference_as_percent_of_the_mean_size": 5.8, "mean_absolute_difference_in_changes_between_members_as_percent_of_their_mean_size": 9.8}, "LAK against r²SCAN": {"on_each_member's_sign": {"agree": 9, "disagree": 0}, "on_each_pair's_order": {"agree": 33, "disagree": 1, "too_close_to_tell": 2}, "mean_difference": 0.00222, "mean_absolute_difference_as_percent_of_the_mean_size": 6.6, "mean_absolute_difference_in_changes_between_members_as_percent_of_their_mean_size": 10.9}, "HSE06 against r²SCAN": {"on_each_member's_sign": {"agree": 9, "disagree": 0}, "on_each_pair's_order": {"agree": 33, "disagree": 1, "too_close_to_tell": 2}, "mean_difference": -0.0967, "mean_absolute_difference_as_percent_of_the_mean_size": 10.9, "mean_absolute_difference_in_changes_between_members_as_percent_of_their_mean_size": 19.4}, "r²SCAN with spin–orbit coupling against r²SCAN": {"on_each_member's_sign": {"agree": 9, "disagree": 0}, "on_each_pair's_order": {"agree": 32, "disagree": 3, "too_close_to_tell": 1}, "mean_difference": -0.348, "mean_absolute_difference_as_percent_of_the_mean_size": 19.2, "mean_absolute_difference_in_changes_between_members_as_percent_of_their_mean_size": 16.8}}}]}